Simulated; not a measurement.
{"step": "H in the O vacancy + H on a nearby anion → the vacancy + H₂, in a cell of charge +2", "site": "a vacancy of O", "place": "6.7 Å into the amorphous InGaZnO₄ from interface 2, amorphous InGaZnO₄ over amorphous HfO₂", "stack": "amorphous HfO₂ on amorphous InGaZnO₄", "series": ["the reactions of one O vacancy (at O122, a vacancy of O) in a stack of amorphous HfO₂ on amorphous InGaZnO₄, by the reagent", "the step H in the O vacancy + H on a nearby anion → the vacancy + H₂, in a cell of charge +2, at the O vacancy of amorphous InGaZnO₄ in a stack of amorphous HfO₂ on amorphous InGaZnO₄, by its depth at interface 2, amorphous InGaZnO₄ over amorphous HfO₂", "H in the O vacancy + H on a nearby anion → the vacancy + H₂, in a cell of charge +2, at the vacancy that O122 leaves in a stack of amorphous HfO₂ on amorphous InGa₃Zn₂O₈, and in stacks made from the same glass, by the channel's share of In among In and Ga"], "model": "The clean cell has 260 atoms and is 11.0 × 11.0 Å in the plane. It repeats 14 Å of amorphous InGaZnO₄ and 12 Å of amorphous HfO₂, with no vacuum. The periodic stack has 14 Å of amorphous InGaZnO₄ and 12 Å of amorphous HfO₂, with two abrupt interfaces and no hydrogen. Both glasses were melted and quenched together, with walls to keep their cations from mixing, on the learned potential NEP89, and then annealed on the learned potential PET-MAD, while a restraint kept the layers from polarising along the normal. This one was chosen from 8 that r²SCAN relaxed, by their energies, gaps, built-in fields and odd coordinations. r²SCAN aged it by keeping whichever of 280 local disturbances lowered it, and relaxed its atoms and its period at a fixed area. It is one model of many possible local structures.", "method": "Plane-wave PAW DFT in our DFT code, with waves that fade out about a cutoff of 510 eV and end at 561, the one k-point (¼, ¼, ¼) and 0.01 eV of Gaussian smearing. A model of springs sketched routes for this step, with its possible partners and the sides from which they meet. A learned potential followed those, and proposed 4 routes. The meta-GGA r²SCAN took a single point at each one's top, and relaxed the ends of the lowest 3, with all atoms free in a fixed lattice. It ran a climbing-image nudged elastic band of five inner images on 1 of them. The screened hybrid HSE06 then relaxed that route's ends and band again. The values in the double range-separated hybrid HISS are single points on HSE06's structures. A charge's periodic images are removed by this study's own solution of Komsa and Pasquarello's model for layered dielectrics. A band edge is the bulk's in the same functional, lined up by the potential in its layer. Every functional's start, top and end were solved with a search for lower electronic states. This is one step at one site of one model, and another mechanism can be lower. The energies have no vibrations, tunnelling or temperature.", "known_errors": "Against 10 measured activation energies of H₂'s reaction with dangling bonds and of the H's loss, with zero-point terms, HSE06 was 0.35 eV off on average (16% of their size). That missed our marks, but beat predicting no change between like cases. The others' mean misses were: HISS 0.36 eV (17%), r²SCAN 0.39 eV (18%). At the Si and Ge of a channel, its barriers counted from H₂ in the gas were on average 0.33 eV too low (21%), and its energies to free an H atom 0.48 eV too high (18%). Some of the measured barriers count from H₂ dissolved in the oxide, which could move that first error by 0.1 eV (6%) either way. Those are all in Si, SiGe, SiC or SiO₂, and no other material's, passivant's or step's energy was checked. In 162 cases drawn at random, a wider search from another seed found a top over 0.1 eV lower in r²SCAN for 11, by up to 1.05 eV (65% of its barrier). In 124 cases, VASP's r²SCAN barrier on the same structures differed by 0.01 eV on average (0.9%).", "notes": ["In r²SCAN the end's H₂ is stretched, so it is bound to the site and not free.", "In r²SCAN the end lies under 0.03 eV below the top, and so is hardly a minimum.", "In r²SCAN another route's start, with the reactants placed otherwise, lies 0.36 eV under this one's, so the barrier from there is that much higher."], "conventions": "The reaction energy is the end's less the start's. Each is this route's own local minimum, with the reactants or the products side by side, and their lowest form can lie well under it. Atoms keep their numbers in the clean stack, but for added ones and the site's own H, which follow those, and z runs across the layers. Each near atom is given in one periodic image, so a bond may cross the cell's edge. An IAO charge is an atom's charge in our DFT code's intrinsic atomic orbitals. This thin cell's gap is wider than the bulk's, so it can hold a carrier on atoms that it would leave in a thick layer.", "bonds_in_HSE06": {"broken": ["Ga17–H261", "In22–O245", "Zn47–H261", "O123–H262"], "formed": ["In22–O123", "H261–H262"]}, "barrier_eV": {"HSE06": 1.26, "HISS": 1.32, "r²SCAN": 1.18}, "reverse_barrier_eV": {"HSE06": 0.02, "HISS": 0.06, "r²SCAN": 0.01}, "reaction_energy_eV": {"HSE06": 1.24, "HISS": 1.25, "r²SCAN": 1.17}, "agreement_of_the_functionals": {"spread_of_the_barrier": "0.14 eV, or 11% of HSE06's barrier", "all_give_the_reaction_energy_one_sign": true}, "paths": {"HSE06": {"distance_along_it_angstrom": [0.0, 0.48, 1.02, 1.55, 2.02, 2.54, 3.14], "uncorrected_energy_eV": [0.0, 0.02, 0.07, 0.23, 0.65, 1.2, 1.17], "lengths_angstrom": {"Ga16–H261": [3.42, 3.42, 3.38, 3.26, 3.13, 3.14, 3.2], "Ga17–H261": [1.62, 1.62, 1.62, 1.6, 1.63, 1.87, 2.01], "In22–O123": [3.2, 3.05, 2.86, 2.59, 2.45, 2.22, 2.18], "In22–O245": [2.23, 2.25, 2.35, 2.75, 3.03, 3.12, 3.11], "Zn47–H261": [1.91, 1.92, 1.96, 2.19, 2.38, 2.36, 2.46], "O123–H262": [0.97, 0.97, 0.97, 0.98, 1.08, 1.68, 2.1], "H261–H262": [1.41, 1.43, 1.47, 1.38, 1.14, 0.81, 0.77]}}, "r²SCAN": {"distance_along_it_angstrom": [0.0, 0.56, 1.02, 1.45, 2.0, 2.49, 2.95], "uncorrected_energy_eV": [0.0, 0.01, 0.05, 0.18, 0.83, 1.14, 1.13], "lengths_angstrom": {"Ga16–H261": [3.38, 3.43, 3.37, 3.24, 3.1, 3.15, 3.19], "Ga17–H261": [1.62, 1.62, 1.61, 1.58, 1.68, 1.88, 1.99], "In22–O123": [2.55, 2.71, 2.83, 2.73, 2.45, 2.25, 2.21], "In22–O245": [2.33, 2.34, 2.35, 2.52, 2.89, 2.97, 2.96], "Zn47–H261": [1.86, 1.9, 2.01, 2.27, 2.42, 2.41, 2.47], "O123–H262": [0.97, 0.97, 0.98, 0.99, 1.22, 1.78, 2.1], "H261–H262": [1.87, 1.58, 1.46, 1.36, 1.03, 0.8, 0.78]}}}, "hydrogen's_vibrations_in_r²SCAN": {"moving_atoms_with_all_others_held": ["H261", "H262"], "harmonic_modes_per_cm": {"start": [503, 603, 823, 1027, 1701, 3575], "top": ["167i", 412, 627, 835, 1105, 3495], "end": [344, 441, 628, 747, 873, 3869]}, "zero_point_energy_to_add_eV": {"barrier": {"H": -0.109, "D": -0.077}, "reverse_barrier": {"H": -0.027, "D": -0.019}, "reaction_energy": {"H": -0.082, "D": -0.058}}}, "rates": {"about": "Estimates as (kT/h) exp(−barrier/kT), with any zero-point term above, and with no entropy or tunnelling. They are for atoms that already lie as at that end, so the supply of a reactant isn't in them. A barrier under 0.15 eV has none, nor has a path with no top between its ends, or an end that is held or that lies over a dip. The isotope ratio is from the harmonic partition functions of the modes above. An error of 0.1 eV is a factor of 18 at 125 °C, and of 6 at 400 °C.", "forward at 125 °C": {"log10_per_second": {"HSE06": -1.7, "HISS": -2.4, "r²SCAN": -0.6}, "spread_in_decades": 1.8, "rate_over_that_with_D_for_every_moving_H": 2.5}, "forward at 400 °C": {"log10_per_second": {"HSE06": 4.5, "HISS": 4.1, "r²SCAN": 5.1}, "spread_in_decades": 1.0, "rate_over_that_with_D_for_every_moving_H": 1.8}}, "electrons_in_HSE06": {"gap of amorphous InGaZnO₄, eV": 2.62, "start": {"iao_charges": {"H261": -0.3, "H262": 0.35, "Ga17": 0.93, "Ga16": 1.08, "Zn47": 1.51, "O123": -0.75}}, "top": {"iao_charges": {"H261": -0.05, "H262": 0.15, "Ga17": 1.04, "Ga16": 1.05, "Zn47": 1.51, "O123": -0.83}}, "end": {"iao_charges": {"H261": 0.08, "H262": 0.05, "Ga17": 1.04, "Ga16": 1.05, "Zn47": 1.51, "O123": -0.85}}}, "ends_in_HSE06": {"start": [{"atom": "H261", "bonds_angstrom": {"Ga17": 1.618, "Zn47": 1.908}, "bond_angles_degrees": [154.6]}, {"atom": "H262", "bonds_angstrom": {"O123": 0.972}}, {"atom": "Ga17", "bonds_angstrom": {"H261": 1.618, "O121": 1.809, "O236": 1.826, "O65": 1.843}, "bond_angles_degrees": [105.1, 106.0, 107.2, 109.5, 110.1, 118.5]}, {"atom": "Ga16", "bonds_angstrom": {"O260": 1.794, "O118": 1.825, "O123": 1.828, "O203": 1.851}, "bond_angles_degrees": [89.7, 103.1, 108.2, 108.8, 108.9, 134.0]}, {"atom": "Zn47", "bonds_angstrom": {"H261": 1.908, "O211": 1.919, "O105": 1.92, "O68": 1.936}, "bond_angles_degrees": [92.5, 97.7, 100.0, 113.4, 121.3, 125.4]}, {"atom": "O123", "bonds_angstrom": {"H262": 0.972, "Ga16": 1.828, "In40": 2.132}, "bond_angles_degrees": [102.8, 105.9, 149.7]}], "end": [{"atom": "H261", "bonds_angstrom": {"H262": 0.775}}, {"atom": "H262", "bonds_angstrom": {"H261": 0.775}}, {"atom": "Ga17", "bonds_angstrom": {"O236": 1.767, "O121": 1.777, "O65": 1.786}, "bond_angles_degrees": [109.3, 114.9, 122.9]}, {"atom": "Ga16", "bonds_angstrom": {"O123": 1.8, "O118": 1.826, "O260": 1.832, "O203": 1.906}, "bond_angles_degrees": [86.4, 104.6, 106.3, 109.9, 121.7, 128.8]}, {"atom": "Zn47", "bonds_angstrom": {"O68": 1.875, "O211": 1.882, "O105": 1.943}, "bond_angles_degrees": [96.6, 125.6, 135.2]}, {"atom": "O123", "bonds_angstrom": {"Ga16": 1.8, "In40": 2.112, "In22": 2.18}, "bond_angles_degrees": [93.5, 109.4, 141.4]}]}, "near_atoms_in_HSE06_angstrom": {"start": {"H262": [-0.05, -0.2, -0.67], "H261": [0.53, 0.27, 0.52], "O123": [-0.33, -0.65, -1.49], "Ga17": [0.37, 1.87, 0.73], "Zn47": [1.26, -1.45, 0.91], "Ga16": [-2.1, -0.21, -1.61], "O105": [0.09, -1.7, 2.41], "O260": [-2.93, -0.75, -0.11], "In40": [1.47, -1.33, -2.42], "O118": [-2.27, 1.61, -1.54], "O68": [1.23, -2.66, -0.6], "O236": [1.12, 2.75, -0.69], "O65": [-1.33, 2.56, 0.91], "O77": [2.69, 0.37, -1.95], "O250": [-0.82, 0.75, 3.18], "O121": [1.36, 2.26, 2.19], "In22": [-0.6, -3.83, -1.24], "O211": [2.83, -0.93, 1.89], "Ga9": [-2.09, 1.85, 2.47], "O203": [-2.57, -0.18, -3.4], "O134": [0.85, -0.34, -4.17], "Zn56": [-4.26, 0.73, 0.05], "Ga3": [-0.38, -3.56, 2.52], "O228": [0.15, -2.98, -3.2], "In26": [1.89, -1.57, 3.77], "Ga18": [2.9, -3.46, -0.95], "Ga6": [-2.95, 1.84, -3.27], "O245": [-0.65, 4.96, -1.42], "O119": [3.8, -3.29, 0.65], "O95": [1.65, -3.67, 3.24], "Zn59": [1.04, 4.22, 2.63]}, "top, those over 0.1 Å from the start": {"H262": [0.0, 0.0, 0.0], "H261": [0.16, 0.26, 0.75], "O123": [-0.41, -1.0, -1.29], "Ga17": [0.29, 2.13, 0.72], "Zn47": [1.43, -1.71, 0.98], "Ga16": [-2.04, -0.21, -1.44], "O260": [-2.92, -0.73, 0.08], "In40": [1.43, -1.27, -2.34], "O118": [-2.14, 1.6, -1.51], "O68": [1.3, -2.75, -0.57], "O236": [1.24, 2.77, -0.64], "O65": [-1.41, 2.63, 0.96], "In22": [-0.75, -3.19, -1.18], "O203": [-2.6, -0.21, -3.25], "O245": [-0.74, 4.7, -1.42]}, "end, those over 0.1 Å from the start": {"H262": [-0.01, 0.24, 0.3], "H261": [-0.05, 0.27, 1.07], "O123": [-0.42, -1.06, -1.31], "Ga17": [0.29, 2.22, 0.75], "Zn47": [1.4, -1.71, 0.95], "Ga16": [-2.0, -0.21, -1.42], "O260": [-2.9, -0.71, 0.1], "In40": [1.42, -1.28, -2.33], "O118": [-2.1, 1.62, -1.5], "O68": [1.3, -2.8, -0.57], "O236": [1.25, 2.77, -0.63], "O65": [-1.43, 2.68, 0.98], "In22": [-0.76, -3.21, -1.19], "Ga9": [-2.16, 1.91, 2.53], "O203": [-2.61, -0.2, -3.22], "Ga6": [-2.9, 1.75, -3.23], "O245": [-0.73, 4.69, -1.42], "O95": [1.63, -3.59, 3.14], "Zn59": [1.02, 4.31, 2.68]}}, "run_times": ["r²SCAN relaxation in our DFT code (260 atoms): 120 s on 16 vCPUs (AMD EPYC).", "r²SCAN single point with a search for lower states in our DFT code, 4 runs (260 to 261 atoms): 162 to 239 s each on 32 vCPUs (AMD EPYC, Intel Xeon).", "sketches of the reaction's routes from a model of springs: 4 s on 2 vCPUs (AMD EPYC).", "searches for saddles and their ends with a learned potential, and not DFT (261 atoms): 133 s on one shared H100.", "r²SCAN single point in our DFT code, 4 runs (261 atoms): 68 to 124 s each on 16 vCPUs (AMD EPYC, Intel Xeon).", "r²SCAN relaxation of a reaction's end in our DFT code, 6 runs (261 atoms): 174 to 555 s each on 16 vCPUs (AMD EPYC, Intel Xeon).", "r²SCAN elastic band in our DFT code (261 atoms): 1,254 s on 32 vCPUs (Intel Xeon).", "HSE06 relaxation in our DFT code (260 atoms): 395 s on 32 vCPUs (AMD EPYC).", "HSE06 single point with a search for lower states in our DFT code (260 atoms): 70 s on one H100.", "HSE06 relaxation of a reaction's end in our DFT code, 2 runs (261 atoms): 27 to 38 s each on one H200.", "HSE06 elastic band in our DFT code (261 atoms): 122 s on one H200.", "HSE06 single point with a search for lower states in our DFT code, 3 runs (261 atoms): 57 to 67 s each on one H200.", "HISS single point with a search for lower states in our DFT code, 4 runs (260 to 261 atoms): 79 to 98 s each on one H200.", "r²SCAN displacements of hydrogen in our DFT code, 3 runs (261 atoms): 629 to 711 s each on 16 vCPUs (Intel Xeon)."]}